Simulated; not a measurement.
{"series": "CHCHCCHCHCHC* → CCHCHCHC* + C2H2*, on the clean faces of conductors", "what_changes": "the face", "about": "These values are gathered from the members' own records, and the series may have further members that aren't given here. A pair of members is compared in the methods that have both. The methods disagree on it if two put it in opposite orders, each by more than any stated margin, and it's otherwise too close to tell if one is within that margin. Signs are counted likewise. A percentage is null where the mean size is within the margin. Agreement between methods doesn't show that they're right.", "quantities": [{"quantity": "the reaction's energy, in eV", "methods_and_checks": ["Plane-wave PAW DFT. rev-vdW-DF2 made the structures and vibrations, from starts that learned potentials proposed, and r²SCAN+rVV10, optB88-vdW and RPBE are single points on those structures. optB88-vdW is close kin to rev-vdW-DF2, so their agreement shows little, and RPBE has no dispersion, so it binds large fragments too weakly. A star marks what is adsorbed. Each fragment is alone in its cell on a clean face, where a film that grows is crowded and rough. Energies are electronic, with no zero-point energy unless they say so. Against 9 binding energies of H, O and small molecules on Ru, Rh and Ir, derived from measurements, the mean absolute error was 0.33 eV (29% of the mean size) in rev-vdW-DF2, 0.49 (43%) in r²SCAN+rVV10, 0.33 (29%) in optB88-vdW and 0.29 (25%) in RPBE. In rev-vdW-DF2, all of them were too strong. RPBE's error is mostly that of NH₃ and two alkanes, which it binds too weakly or not at all. In rev-vdW-DF2, 7 differences between them of over 0.2 eV (0.61 on average) were 25% off, and 100% had the right sign. So rev-vdW-DF2 missed our pass mark (0.2 eV and 25%, with differences under 50% off and 85% right in sign). Trends between faces are barely tested. No measured case had a halogen, a precursor or a large ligand, or was on Mo or a compound."], "members": [{"member": "Pt(111)", "rev-vdW-DF2": -0.02, "r²SCAN+rVV10": 0.06, "optB88-vdW": -0.13, "RPBE": -0.35}, {"member": "Rh(100)", "rev-vdW-DF2": -0.16, "r²SCAN+rVV10": -0.28, "optB88-vdW": -0.13, "RPBE": -0.19}, {"member": "Rh(111)", "rev-vdW-DF2": -0.01, "r²SCAN+rVV10": -0.06, "optB88-vdW": -0.03, "RPBE": -0.16}], "agreement": {"margin": 0.05, "all methods but RPBE": {"on_each_member's_sign": {"agree": 1, "disagree": 1, "too_close_to_tell": 1}, "on_each_pair's_order": {"agree": 1, "disagree": 1, "too_close_to_tell": 1}}, "all methods": {"on_each_member's_sign": {"agree": 1, "disagree": 1, "too_close_to_tell": 1}, "on_each_pair's_order": {"agree": 0, "disagree": 2, "too_close_to_tell": 1}}, "r²SCAN+rVV10 against rev-vdW-DF2": {"on_each_member's_sign": {"agree": 1, "disagree": 0, "too_close_to_tell": 2}, "on_each_pair's_order": {"agree": 2, "disagree": 0, "too_close_to_tell": 1}, "mean_difference": -0.03, "mean_absolute_difference_as_percent_of_the_mean_size": 131.6, "mean_absolute_difference_in_changes_between_members_as_percent_of_their_mean_size": 133.3}, "optB88-vdW against rev-vdW-DF2": {"on_each_member's_sign": {"agree": 1, "disagree": 0, "too_close_to_tell": 2}, "on_each_pair's_order": {"agree": 1, "disagree": 0, "too_close_to_tell": 2}, "mean_difference": -0.0333, "mean_absolute_difference_as_percent_of_the_mean_size": 84.2, "mean_absolute_difference_in_changes_between_members_as_percent_of_their_mean_size": 93.3}, "RPBE against rev-vdW-DF2": {"on_each_member's_sign": {"agree": 1, "disagree": 0, "too_close_to_tell": 2}, "on_each_pair's_order": {"agree": 0, "disagree": 1, "too_close_to_tell": 2}, "mean_difference": -0.17, "mean_absolute_difference_as_percent_of_the_mean_size": 268.4, "mean_absolute_difference_in_changes_between_members_as_percent_of_their_mean_size": 200.0}}}, {"quantity": "the barrier, as the rise from the reactants to the highest of them, the top and the products, in eV", "methods_and_checks": ["Plane-wave PAW DFT. rev-vdW-DF2 made the structures and vibrations, from starts that learned potentials proposed, and r²SCAN+rVV10, optB88-vdW and RPBE are single points on those structures. optB88-vdW is close kin to rev-vdW-DF2, so their agreement shows little, and RPBE has no dispersion, so it binds large fragments too weakly. A star marks what is adsorbed. Each fragment is alone in its cell on a clean face, where a film that grows is crowded and rough. Energies are electronic, with no zero-point energy unless they say so. Against 15 barriers of small molecules on Ru, Rh, Ir and NiAl, derived from measurements (three are those of functionals that match molecular beams, one of them RPBE), the mean absolute error was 0.41 eV (46% of the mean size) in rev-vdW-DF2, 0.50 (55%) in r²SCAN+rVV10, 0.35 (39%) in optB88-vdW and 0.16 (18%) in RPBE. On average rev-vdW-DF2 put the 7 from the gas 0.56 eV (77%) too low, the 5 splittings on the surface 0.29 eV (31%) too low and the 3 recombinations 0.28 eV (22%) too high. In rev-vdW-DF2, 29 differences between them of over 0.2 eV (0.87 on average) were 58% off, and 86% had the right sign. So rev-vdW-DF2 missed our pass mark (0.2 eV and 25%, with differences under 50% off and 85% right in sign). RPBE met it. Trends between faces are barely tested. No measured case had a halogen, a precursor or a large ligand, or was on Mo or a silicide."], "members": [{"member": "Pt(111)", "rev-vdW-DF2": 1.36, "r²SCAN+rVV10": 1.47, "optB88-vdW": 1.31, "RPBE": 1.25}, {"member": "Rh(100)", "rev-vdW-DF2": 1.15, "r²SCAN+rVV10": 1.15, "optB88-vdW": 1.17, "RPBE": 1.14}, {"member": "Rh(111)", "rev-vdW-DF2": 1.11, "r²SCAN+rVV10": 1.16, "optB88-vdW": 1.1, "RPBE": 1.04}], "agreement": {"margin": 0.05, "all methods but RPBE": {"on_each_member's_sign": {"agree": 3, "disagree": 0}, "on_each_pair's_order": {"agree": 2, "disagree": 0, "too_close_to_tell": 1}}, "all methods": {"on_each_member's_sign": {"agree": 3, "disagree": 0}, "on_each_pair's_order": {"agree": 2, "disagree": 0, "too_close_to_tell": 1}}, "r²SCAN+rVV10 against rev-vdW-DF2": {"on_each_member's_sign": {"agree": 3, "disagree": 0}, "on_each_pair's_order": {"agree": 2, "disagree": 0, "too_close_to_tell": 1}, "mean_difference": 0.0533, "mean_absolute_difference_as_percent_of_the_mean_size": 4.4, "mean_absolute_difference_in_changes_between_members_as_percent_of_their_mean_size": 44.0}, "optB88-vdW against rev-vdW-DF2": {"on_each_member's_sign": {"agree": 3, "disagree": 0}, "on_each_pair's_order": {"agree": 2, "disagree": 0, "too_close_to_tell": 1}, "mean_difference": -0.0133, "mean_absolute_difference_as_percent_of_the_mean_size": 2.2, "mean_absolute_difference_in_changes_between_members_as_percent_of_their_mean_size": 28.0}, "RPBE against rev-vdW-DF2": {"on_each_member's_sign": {"agree": 3, "disagree": 0}, "on_each_pair's_order": {"agree": 2, "disagree": 0, "too_close_to_tell": 1}, "mean_difference": -0.0633, "mean_absolute_difference_as_percent_of_the_mean_size": 5.2, "mean_absolute_difference_in_changes_between_members_as_percent_of_their_mean_size": 40.0}}}]}